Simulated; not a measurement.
{"formula": "NaBiCu2F8", "space_group": "I422", "property": "orbital make-up of the electronic states", "method": {"name": "r²SCAN+U (U = 3 eV on Cu), with Löwdin's projections of the states", "program": "our DFT code", "known_error": "In our tests on eleven compounds of Cr to Ni, VASP's U, which acts on other orbitals than our DFT code's, gave the d states 1 to 9 points more of the valence edge, in one made the lowest empty state another band's, and moved the d states' centre up by up to 0.4 eV and the anion's p down by up to 0.6 in the five where those were compared, while another choice of orbitals often changes a share by 10 to 60% of itself."}, "notes": ["Our DFT code projects the states on free atoms' orbitals, made orthogonal by Löwdin's method, and our own script averages over energy, so counts and shares are approximate.", "A shell's centre is the mean energy of the middle 80% of its filled states, over all its element's atoms, and its marks are the means around their 10% and 90% points. Its count includes its share of the bonds, so a formally empty shell has one too.", "What a shell has below the lowest energy that is counted, as in the 2s bands of N, O and F, is left out, so its count can be short.", "Energies are from the valence-band top, and states are counted down to −12 eV, or −17 for Bi 6s. A shell may have gaps between its marks, so its centre is a mean and needn't be a level. Weight in a distant band can pull a mark far out, and the centre too.", "The U lowers the filled states of the shell that it acts on and raises the empty ones, so these figures depend on its size.", "The shares of the highest filled and the lowest empty state are means over any states that are degenerate with them. Those within 0.3 eV can differ, since a flatter band nearby can outweigh that state.", "The rest of the states lies in shells that aren't named, such as most elements' outer s, or in no orbital, as between the atoms. Most metals' empty p shells aren't projected on, so their neighbours' counts and shares take in part of that weight.", "These states are calculated without spin–orbit coupling, which would split Bi 6p.", "The remaining notes are on the crystal's structure and ground state.", "In our tests on five chlorides and bromides, the gap in r²SCAN with a U was up to 1.5 eV too narrow. We have tested no fluoride, whose gap may be several eV too narrow.", "r²SCAN+U can choose the wrong magnetic order, or give one to a crystal that really has none.", "Where Cu is beyond divalent, the gap and the moments can be false: r²SCAN with a U gave both to LaCuO₃, whose films are paramagnetic metals (Wang et al., arXiv:2504.07369, 2025)."], "caution": "The crystal's structure or ground state is in some doubt; see the notes after the results.", "structure": {"cell": {"a": 5.421, "c": 10.439}, "sites": [["Na", "2a", 0, 0, 0], ["Bi", "2b", 0, 0, 0.5], ["Cu", "4d", 0, 0.5, 0.25], ["F", "16k", 0.1753, 0.3174, 0.6242]], "relaxed_in": "r²SCAN+U (U = 3 eV on Cu)", "starting_structure": "a calculated one, made by putting other elements into a structure from the Materials Project or the Crystallography Open Database and relaxing it with the learned potential PET-OMat"}, "values": {"filled_shells": {"Bi 6s": {"electrons_per_atom": 1.9, "centre_eV": -6.95, "lower_mark_eV": -8.8, "upper_mark_eV": -0.2}, "Bi 6p": {"electrons_per_atom": 0.9, "centre_eV": -4.07, "lower_mark_eV": -5.3, "upper_mark_eV": -2.1}, "Cu 3d": {"electrons_per_atom": 9.1, "centre_eV": -2.73, "lower_mark_eV": -5.0, "upper_mark_eV": -1.0}, "F 2p": {"electrons_per_atom": 5.7, "centre_eV": -2.74, "lower_mark_eV": -4.7, "upper_mark_eV": -1.2}}, "shares_within_0.3_eV_of_the_valence_band_top_percent": {"F 2p": 67, "Bi 6s": 18, "Cu 3d": 13, "the rest": 2}, "shares_within_0.3_eV_of_the_conduction_band_bottom_percent": {"Cu 3d": 76, "F 2p": 20, "Bi 6p": 1, "the rest": 3}, "shares_of_the_highest_filled_state_percent": {"F 2p": 68, "Bi 6s": 19, "Cu 3d": 12, "the rest": 1}, "shares_of_the_lowest_empty_state_percent": {"Cu 3d": 76, "F 2p": 18, "Bi 6p": 2, "the rest": 3}}, "ground_state": {"method": "r²SCAN+U", "program": "our DFT code", "energy_above_hull_meV_per_atom": 0, "magnetic_order": "antiferromagnetic"}, "notes_on_the_results": {"notes": ["The remaining notes are on the crystal's structure and ground state.", "The electrons with a U may settle in several states, and this is the lowest that a search found in this cell."]}, "run_times": {"this_property": ["Our DFT code, r²SCAN+U single point with density of states (24 atoms, 75 k-points, 600-point k-mesh for the density of states, spin-polarised): 81 s on 16 vCPUs (Intel Xeon)."]}}